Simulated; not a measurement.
{"material": "VB on CdS(0001)", "family": "metallic compounds on III–V and II–VI semiconductors", "design": {"semiconductor": "CdS", "face": "(0001)", "contact": "VB"}, "name": "VB on CdS(0001)", "semiconductor": "CdS", "semiconductor_face": "(0001)", "contact": "VB", "contact_structure": "relaxed from COD 2107291", "contact_space_group": "Cmcm", "spin": "none, so any magnetic order is left out", "terminating_element": null, "segregated_element": null, "method": "Periodic cells of alternating semiconductor and contact, each with two interfaces and its own orientation of the contact, which takes the strain. The learned potential PET-MAD chose each cell's endings and arrangement. Our DFT code then relaxed all but the semiconductor's middle in r²SCAN (PAW, 480 eV). A barrier joins r²SCAN's Fermi level to the bulk's HSE06 band edges through the electrostatic potential in that middle, with spin–orbit coupling in the valence edge. It is the named face's, and the interface energy is the mean of that face's and the opposite one's. The interface energy is against the bulk semiconductor and the strained contact, whose strain energy is the learned potential's, at the chemical potentials given, which are in the middle of any range that is left free, and against the pure element for any added atoms. That with no reservoir has each cell at the potentials that favour it least, of those that the two crystals allow. A relaxation has settled once its forces are under 0.12 eV/Å and the next step promises under 0.03 eV, or once they are under 0.35 eV/Å and two steps have gained under 0.03 eV.", "check_against_measurements": {"summary": "This method failed its comparison with measurements on such contacts. Against 47 published barriers of cleanly laid contacts on III–V crystals, nearly all pure metals and two on an antimony-covered face, it was 0.30 eV off (root mean square), and 0.19 eV too low on average. The difference between two contacts on one crystal was 0.22 eV off, which is worse than the 0.17 eV of predicting none, though the difference between two semiconductors under one metal did beat that. These compounds, the ordered alloys and interface energies are unchecked. So these values are this method's, and aren't known to be a real contact's.", "properties": {}}, "notes": ["with one cell, the barrier is that of the arrangement found, and another search could give a different one", "on this polar face the barrier is rough, as the potential's slope in the semiconductor's middle is followed in a straight line to the face", "every interface is clean and at 0 K; the search lets the outer 3 to 4 Å of each crystal mix, which for a reactive metal can take up most or all of the contact, as that may be only 11 Å thick", "the search is short and can miss the lowest arrangement, and the barriers have no image lowering or band bending", "the k-mesh is shifted to leave out the zone's centre, so states at a band's very edge aren't sampled; a negative barrier means that the Fermi level lies in the band, and its size is rough", "VASP supplied the band edges' small steps from the k-mesh to the true extrema, and the spin–orbit shift", "the search could add or remove outer atoms, so the element that meets the contact needn't be the one that usually ends this face", "the comparison with measurements above has no II–VI crystal; in a separate one, electron barriers on ZnS, ZnTe and CdTe were nearly 0.4 eV too low"], "caution": "Some of these results are doubtful; see the notes after them.", "electron_barrier_eV": -0.31, "hole_barrier_eV": 2.47, "hse06_band_gap_eV": 2.16, "interface_energy_J_per_m2": 1.59, "interface_energy_with_no_reservoir_J_per_m2": 3.12, "values_are": "means over the cells", "cells_without_a_result": 0, "barrier_standard_error_eV": 0.14, "barrier_standard_error_is": "from the 0.14 eV by which such a contact's cells usually scatter", "chemical_potentials_against_the_elements_eV": {"Cd": -0.81, "S": -0.81, "V": -0.92, "B": -0.92}, "cells": [{"contact_face": "(010)", "contact_strains_percent": [2.7, -1.8], "area_angstrom2": 90.4, "formula": "B60Cd40S50V70", "electron_barrier_eV": -0.31, "hole_barrier_eV": 2.47, "interface_energy_J_per_m2": 1.59, "rough_electron_barrier_at_the_opposite_face_eV": 1.14, "k_mesh": [4, 4, 1], "largest_force_eV_per_angstrom": 0.113, "relaxation_settled": true, "thickest_mixed_layer_angstrom": 0.0, "contact_atoms": 130, "contact_atoms_over_3.6_angstrom_from_the_semiconductors": 85, "structure_from_the_learned_potential": {"lattice_angstrom": [[-8.341, 0.0, 0.0], [2.085, -10.835, 0.0], [3.007, 5.349, 37.923]], "species": ["V", "V", "V", "V", "V", "V", "V", "V", "V", "V", "B", "B", "B", "B", "B", "B", "B", "B", "B", "B", "B", "B", "B", "B", "B", "B", "B", "B", "B", "B", "V", "V", "V", "V", "V", "V", "V", "V", "V", "V", "S", "S", "S", "S", "S", "S", "Cd", "Cd", "Cd", "Cd", "S", "S", "S", "S", "S", "S", "Cd", "Cd", "Cd", "Cd", "Cd", "Cd", "S", "S", "S", "S", "S", "S", "Cd", "Cd", "Cd", "Cd", "Cd", "Cd", "S", "S", "S", "S", "S", "S", "Cd", "Cd", "Cd", "Cd", "Cd", "Cd", "S", "S", "S", "S", "S", "S", "Cd", "Cd", "Cd", "Cd", "Cd", "Cd", "S", "S", "S", "S", "S", "S", "Cd", "Cd", "Cd", "Cd", "Cd", "Cd", "S", "S", "S", "S", "S", "S", "Cd", "Cd", "Cd", "Cd", "Cd", "Cd", "S", "S", "S", "S", "S", "S", "S", "S", "V", "V", "V", "V", "V", "V", "V", "V", "V", "V", "V", "V", "V", "V", "V", "V", "V", "V", "V", "V", "B", "B", "B", "B", "B", "B", "B", "B", "B", "B", "B", "B", "B", "B", "B", "B", "B", "B", "B", "B", "V", "V", "V", "V", "V", "V", "V", "V", "V", "V", "V", "V", "V", "V", "V", "V", "V", "V", "V", "V", "B", "B", "B", "B", "B", "B", "B", "B", "B", "B", "B", "B", "B", "B", "B", "B", "B", "B", "B", "B", "V", "V", "V", "V", "V", "V", "V", "V", "V", "V"], "cartesian_positions_angstrom": [[-3.014, -10.519, -16.04], [-0.921, -8.348, -16.021], [-5.112, -4.021, -16.017], [-3.02, -6.194, -16.016], [-7.202, -1.85, -16.014], [-3.02, -1.85, -16.015], [-0.938, -4.016, -16.012], [1.157, -10.512, -16.013], [-7.177, -6.176, -16.011], [-5.097, -8.348, -16.007], [-5.121, -1.848, -15.348], [-0.926, -10.509, -15.342], [-3.006, -8.356, -15.34], [-3.028, -4.024, -15.332], [-0.912, -6.19, -15.333], [-5.097, -10.516, -15.333], [-5.097, -6.184, -15.321], [-7.197, -4.012, -15.314], [-0.936, -1.856, -15.313], [1.154, -8.335, -15.304], [-1.971, -5.122, -14.436], [-4.092, -2.942, -14.426], [-1.973, -9.46, -14.421], [-1.97, -0.752, -14.415], [-6.138, -9.422, -14.406], [-6.133, -0.747, -14.411], [0.133, -7.246, -14.365], [0.074, -2.945, -14.354], [-6.144, -5.084, -14.351], [-4.036, -7.287, -14.351], [-4.07, -0.773, -13.716], [-4.004, -9.465, -13.698], [-1.924, -7.316, -13.673], [-4.059, -5.115, -13.668], [-2.023, -2.953, -13.66], [0.139, -5.106, -13.647], [-6.112, -7.218, -13.645], [-6.217, -2.859, -13.641], [-8.187, -0.788, -13.639], [0.059, -9.404, -13.618], [-1.933, -5.136, -12.455], [-2.008, -0.766, -12.44], [-4.198, -2.977, -12.43], [-6.023, -9.314, -12.428], [-1.312, -8.514, -11.796], [-7.042, -1.566, -11.786], [-4.656, -6.635, -11.256], [-2.929, -10.686, -11.157], [0.52, -6.77, -11.197], [-7.263, -3.982, -11.091], [-2.086, -3.599, -9.101], [2.022, -10.825, -9.002], [-4.136, -7.218, -8.908], [-4.272, -0.053, -8.807], [-6.277, -3.691, -8.815], [0.103, -7.17, -8.754], [-2.007, -8.454, -8.096], [-2.042, -1.265, -8.111], [-6.458, -1.223, -8.05], [-4.048, -4.756, -8.059], [-6.197, -8.551, -8.034], [-0.16, -4.734, -7.995], [-6.256, -8.427, -5.5], [0.0, -4.816, -5.5], [-2.085, -8.427, -5.5], [-4.17, -4.816, -5.5], [-6.256, -1.204, -5.5], [-2.085, -1.204, -5.5], [-4.17, -7.223, -4.666], [-6.256, -3.612, -4.666], [0.0, -7.223, -4.666], [-2.085, -3.612, -4.666], [-2.085, -10.835, -4.666], [0.0, 0.0, -4.666], [-4.17, -7.223, -2.112], [-6.256, -3.612, -2.112], [0.0, -7.223, -2.112], [-2.085, -3.612, -2.112], [-2.085, -10.835, -2.112], [0.0, 0.0, -2.112], [-6.256, -8.427, -1.277], [0.0, -4.816, -1.277], [-2.085, -8.427, -1.277], [-4.17, -4.816, -1.277], [-6.256, -1.204, -1.277], [-2.085, -1.204, -1.277], [-6.256, -8.427, 1.277], [0.0, -4.816, 1.277], [-2.085, -8.427, 1.277], [-4.17, -4.816, 1.277], [-6.256, -1.204, 1.277], [-2.085, -1.204, 1.277], [-4.17, -7.223, 2.112], [-6.256, -3.612, 2.112], [0.0, -7.223, 2.112], [-2.085, -3.612, 2.112], [-2.085, -10.835, 2.112], [0.0, 0.0, 2.112], [-4.17, -7.223, 4.666], [-6.256, -3.612, 4.666], [0.0, -7.223, 4.666], [-2.085, -3.612, 4.666], [-2.085, -10.835, 4.666], [0.0, 0.0, 4.666], [-6.256, -8.427, 5.5], [0.0, -4.816, 5.5], [-2.085, -8.427, 5.5], [-4.17, -4.816, 5.5], [-6.256, -1.204, 5.5], [-2.085, -1.204, 5.5], [-4.177, -4.864, 8.063], [0.003, -4.88, 8.069], [-6.357, -1.116, 8.077], [-1.969, -1.131, 8.08], [-6.252, -8.606, 8.107], [-2.083, -8.409, 8.118], [0.081, -7.316, 8.88], [-6.26, -3.55, 8.6], [-2.088, -3.566, 8.621], [-4.247, -7.311, 8.872], [-4.159, -0.053, 8.632], [0.011, -0.093, 9.523], [-6.323, -2.966, 11.3], [-4.115, -5.215, 11.381], [-2.028, -2.94, 11.324], [-0.071, -5.246, 11.404], [-4.18, -0.836, 11.377], [-0.044, -9.462, 11.371], [-4.136, -9.456, 11.379], [-6.26, -7.325, 11.412], [-4.18, -2.991, 12.285], [-6.254, -5.156, 12.295], [-6.259, -9.493, 12.287], [-6.348, -0.821, 12.276], [-2.009, -0.81, 12.284], [-4.121, -7.331, 12.314], [-0.061, -7.348, 12.318], [0.002, -3.04, 12.354], [-2.097, -5.109, 12.371], [-2.09, -9.529, 12.358], [-0.009, -0.842, 13.882], [-4.178, -0.836, 13.874], [-4.173, -5.175, 13.884], [-0.015, -5.173, 13.893], [-4.178, -9.504, 13.872], [-6.268, -2.999, 13.88], [-2.093, -7.34, 13.883], [-0.008, -9.504, 13.874], [-2.088, -3.0, 13.886], [-6.264, -7.341, 13.886], [-4.178, -2.998, 14.573], [-6.264, -5.172, 14.577], [-6.264, -0.835, 14.568], [-2.093, -0.837, 14.572], [-6.264, -9.506, 14.574], [-4.178, -7.339, 14.579], [-0.01, -7.338, 14.581], [-2.094, -9.507, 14.592], [-0.008, -3.003, 14.596], [-2.094, -5.17, 14.601], [-7.305, -4.086, 15.583], [-7.308, 0.246, 15.577], [-1.052, -1.915, 15.584], [-3.138, -4.084, 15.585], [-5.222, -6.255, 15.577], [1.033, -8.423, 15.576], [-3.134, 0.245, 15.576], [-5.223, -1.917, 15.571], [-1.053, -6.258, 15.59], [-3.138, -8.42, 15.584], [-1.052, -4.084, 16.262], [-1.051, 0.248, 16.256], [-3.137, -1.917, 16.253], [-5.222, -4.084, 16.253], [1.034, -6.256, 16.256], [-1.051, -8.422, 16.261], [-5.224, 0.246, 16.254], [-7.304, -1.917, 16.256], [-3.14, -6.254, 16.263], [-5.223, -8.423, 16.254], [-7.305, -4.086, 17.9], [-7.308, 0.248, 17.899], [-1.052, -1.918, 17.9], [-3.137, -4.085, 17.902], [-5.222, -6.254, 17.9], [1.033, -8.421, 17.9], [-3.138, 0.247, 17.9], [-5.221, -1.918, 17.898], [-1.053, -6.255, 17.902], [-3.139, -8.421, 17.901], [-1.052, -4.085, 18.575], [-1.052, 0.247, 18.577], [-3.137, -1.919, 18.578], [-5.22, -4.084, 18.576], [1.033, -6.255, 18.574], [-1.055, -8.422, 18.577], [-5.223, 0.248, 18.577], [-7.306, -1.918, 18.576], [-3.139, -6.254, 18.579], [-5.224, -8.42, 18.578], [-0.009, -5.17, 19.571], [-0.009, -0.835, 19.579], [-2.094, -3.002, 19.58], [-4.18, -5.168, 19.582], [-6.266, -7.338, 19.58], [-0.012, -9.505, 19.579], [-4.18, -0.834, 19.58], [-6.262, -3.001, 19.577], [-2.098, -7.337, 19.58], [-4.182, -9.503, 19.581], [-2.096, -5.167, 20.255], [-2.094, -0.835, 20.261], [-4.176, -3.001, 20.263], [-6.262, -5.172, 20.251], [-0.012, -7.34, 20.252], [-2.099, -9.503, 20.26], [-6.263, -0.835, 20.258], [-0.007, -3.002, 20.25], [-4.184, -7.336, 20.262], [-6.268, -9.505, 20.261]]}, "structure_relaxed_in_r2scan": {"lattice_angstrom": [[-8.341, 0.0, 0.0], [2.085, -10.835, 0.0], [2.999, 5.345, 37.931]], "species": ["V", "V", "V", "V", "V", "V", "V", "V", "V", "V", "B", "B", "B", "B", "B", "B", "B", "B", "B", "B", "B", "B", "B", "B", "B", "B", "B", "B", "B", "B", "V", "V", "V", "V", "V", "V", "V", "V", "V", "V", "S", "S", "S", "S", "S", "S", "Cd", "Cd", "Cd", "Cd", "S", "S", "S", "S", "S", "S", "Cd", "Cd", "Cd", "Cd", "Cd", "Cd", "S", "S", "S", "S", "S", "S", "Cd", "Cd", "Cd", "Cd", "Cd", "Cd", "S", "S", "S", "S", "S", "S", "Cd", "Cd", "Cd", "Cd", "Cd", "Cd", "S", "S", "S", "S", "S", "S", "Cd", "Cd", "Cd", "Cd", "Cd", "Cd", "S", "S", "S", "S", "S", "S", "Cd", "Cd", "Cd", "Cd", "Cd", "Cd", "S", "S", "S", "S", "S", "S", "Cd", "Cd", "Cd", "Cd", "Cd", "Cd", "S", "S", "S", "S", "S", "S", "S", "S", "V", "V", "V", "V", "V", "V", "V", "V", "V", "V", "V", "V", "V", "V", "V", "V", "V", "V", "V", "V", "B", "B", "B", "B", "B", "B", "B", "B", "B", "B", "B", "B", "B", "B", "B", "B", "B", "B", "B", "B", "V", "V", "V", "V", "V", "V", "V", "V", "V", "V", "V", "V", "V", "V", "V", "V", "V", "V", "V", "V", "B", "B", "B", "B", "B", "B", "B", "B", "B", "B", "B", "B", "B", "B", "B", "B", "B", "B", "B", "B", "V", "V", "V", "V", "V", "V", "V", "V", "V", "V"], "cartesian_positions_angstrom": [[-3.007, -10.515, -16.054], [-0.913, -8.341, -16.026], [-5.101, -4.018, -16.027], [-3.013, -6.182, -16.043], [-7.193, -1.845, -16.016], [-3.01, -1.85, -16.04], [-0.926, -4.002, -16.027], [1.17, -10.508, -16.052], [-7.166, -6.172, -16.017], [-5.089, -8.337, -16.024], [-5.11, -1.84, -15.354], [-0.919, -10.503, -15.367], [-2.998, -8.349, -15.35], [-3.01, -4.014, -15.343], [-0.901, -6.18, -15.342], [-5.088, -10.507, -15.342], [-5.086, -6.172, -15.308], [-7.189, -4.01, -15.31], [-0.924, -1.852, -15.317], [1.16, -8.339, -15.306], [-1.961, -5.122, -14.455], [-4.07, -2.925, -14.449], [-1.965, -9.455, -14.43], [-1.963, -0.741, -14.445], [-6.134, -9.431, -14.421], [-6.121, -0.736, -14.404], [0.139, -7.24, -14.371], [0.083, -2.948, -14.361], [-6.133, -5.074, -14.341], [-4.021, -7.274, -14.384], [-4.051, -0.756, -13.715], [-4.003, -9.453, -13.703], [-1.936, -7.282, -13.666], [-4.031, -5.087, -13.664], [-2.01, -2.951, -13.642], [0.129, -5.107, -13.649], [-6.111, -7.222, -13.631], [-6.202, -2.859, -13.637], [-8.199, -0.748, -13.625], [0.072, -9.45, -13.613], [-1.907, -5.124, -12.428], [-2.017, -0.782, -12.434], [-4.195, -2.936, -12.424], [-5.968, -9.279, -12.382], [-1.427, -8.562, -11.831], [-7.09, -1.605, -11.764], [-4.646, -6.591, -11.267], [-2.979, -10.776, -11.148], [0.514, -6.832, -11.229], [-7.2, -4.066, -11.137], [-2.08, -3.601, -9.085], [2.025, -10.813, -9.008], [-4.142, -7.212, -8.899], [-4.271, -0.072, -8.787], [-6.275, -3.686, -8.807], [0.068, -7.193, -8.759], [-2.031, -8.466, -8.104], [-2.03, -1.265, -8.124], [-6.464, -1.227, -8.056], [-4.054, -4.751, -8.06], [-6.206, -8.533, -8.042], [-0.139, -4.746, -8.007], [-6.256, -8.427, -5.5], [0.0, -4.816, -5.5], [-2.085, -8.427, -5.5], [-4.17, -4.816, -5.5], [-6.256, -1.204, -5.5], [-2.085, -1.204, -5.5], [-4.17, -7.223, -4.666], [-6.256, -3.612, -4.666], [0.0, -7.223, -4.666], [-2.085, -3.612, -4.666], [-2.085, -10.835, -4.666], [0.0, 0.0, -4.666], [-4.17, -7.223, -2.112], [-6.256, -3.612, -2.112], [0.0, -7.223, -2.112], [-2.085, -3.612, -2.112], [-2.085, -10.835, -2.112], [0.0, 0.0, -2.112], [-6.256, -8.427, -1.277], [0.0, -4.816, -1.277], [-2.085, -8.427, -1.277], [-4.17, -4.816, -1.277], [-6.256, -1.204, -1.277], [-2.085, -1.204, -1.277], [-6.256, -8.427, 1.277], [0.0, -4.816, 1.277], [-2.085, -8.427, 1.277], [-4.17, -4.816, 1.277], [-6.256, -1.204, 1.277], [-2.085, -1.204, 1.277], [-4.17, -7.223, 2.112], [-6.256, -3.612, 2.112], [0.0, -7.223, 2.112], [-2.085, -3.612, 2.112], [-2.085, -10.835, 2.112], [0.0, 0.0, 2.112], [-4.17, -7.223, 4.666], [-6.256, -3.612, 4.666], [0.0, -7.223, 4.666], [-2.085, -3.612, 4.666], [-2.085, -10.835, 4.666], [0.0, 0.0, 4.666], [-6.256, -8.427, 5.5], [0.0, -4.816, 5.5], [-2.085, -8.427, 5.5], [-4.17, -4.816, 5.5], [-6.256, -1.204, 5.5], [-2.085, -1.204, 5.5], [-4.176, -4.892, 8.048], [0.003, -4.885, 8.055], [-6.353, -1.14, 8.072], [-1.974, -1.145, 8.066], [-6.249, -8.602, 8.084], [-2.081, -8.42, 8.097], [0.078, -7.335, 8.964], [-6.246, -3.583, 8.611], [-2.099, -3.588, 8.62], [-4.235, -7.344, 8.994], [-4.16, -0.056, 8.639], [0.003, -0.066, 9.534], [-6.344, -2.963, 11.29], [-4.108, -5.228, 11.368], [-2.014, -2.916, 11.269], [-0.082, -5.275, 11.379], [-4.184, -0.845, 11.362], [-0.039, -9.467, 11.382], [-4.142, -9.456, 11.369], [-6.264, -7.337, 11.357], [-4.18, -2.994, 12.256], [-6.253, -5.153, 12.272], [-6.261, -9.526, 12.286], [-6.364, -0.833, 12.263], [-2.007, -0.822, 12.272], [-4.149, -7.34, 12.287], [-0.031, -7.358, 12.3], [-0.012, -3.062, 12.333], [-2.097, -5.082, 12.351], [-2.095, -9.524, 12.344], [-0.01, -0.825, 13.894], [-4.178, -0.822, 13.866], [-4.175, -5.166, 13.887], [-0.018, -5.174, 13.891], [-4.175, -9.492, 13.893], [-6.266, -2.993, 13.882], [-2.095, -7.34, 13.895], [-0.01, -9.498, 13.901], [-2.09, -2.99, 13.892], [-6.266, -7.332, 13.873], [-4.178, -2.994, 14.562], [-6.266, -5.17, 14.564], [-6.262, -0.83, 14.564], [-2.097, -0.828, 14.572], [-6.262, -9.496, 14.574], [-4.179, -7.331, 14.569], [-0.009, -7.336, 14.573], [-2.096, -9.501, 14.59], [-0.009, -3.002, 14.585], [-2.095, -5.165, 14.591], [-7.307, -4.084, 15.573], [-7.304, 0.255, 15.577], [-1.055, -1.915, 15.58], [-3.138, -4.079, 15.574], [-5.223, -6.251, 15.564], [1.038, -8.414, 15.571], [-3.139, 0.248, 15.572], [-5.22, -1.91, 15.559], [-1.05, -6.25, 15.584], [-3.141, -8.417, 15.579], [-1.053, -4.082, 16.258], [-1.052, 0.253, 16.257], [-3.138, -1.913, 16.253], [-5.222, -4.079, 16.249], [1.034, -6.25, 16.253], [-1.049, -8.42, 16.258], [-5.224, 0.25, 16.257], [-7.306, -1.915, 16.254], [-3.138, -6.25, 16.258], [-5.221, -8.416, 16.256], [-7.306, -4.083, 17.889], [-7.307, 0.251, 17.893], [-1.052, -1.917, 17.892], [-3.138, -4.081, 17.89], [-5.222, -6.251, 17.888], [1.032, -8.419, 17.892], [-3.137, 0.251, 17.891], [-5.221, -1.915, 17.888], [-1.052, -6.25, 17.891], [-3.139, -8.418, 17.892], [-1.053, -4.084, 18.573], [-1.054, 0.248, 18.577], [-3.136, -1.914, 18.578], [-5.222, -4.08, 18.572], [1.033, -6.251, 18.572], [-1.055, -8.418, 18.577], [-5.221, 0.251, 18.579], [-7.305, -1.915, 18.573], [-3.136, -6.251, 18.574], [-5.223, -8.418, 18.577], [-0.009, -5.166, 19.566], [-0.008, -0.832, 19.575], [-2.093, -2.999, 19.577], [-4.18, -5.167, 19.569], [-6.266, -7.332, 19.572], [-0.012, -9.502, 19.577], [-4.177, -0.832, 19.579], [-6.261, -2.998, 19.575], [-2.097, -7.336, 19.579], [-4.18, -9.501, 19.577], [-2.099, -5.166, 20.252], [-2.092, -0.834, 20.264], [-4.178, -3.002, 20.259], [-6.26, -5.166, 20.244], [-0.01, -7.334, 20.252], [-2.098, -9.498, 20.262], [-6.263, -0.834, 20.256], [-0.006, -3.002, 20.249], [-4.184, -7.332, 20.254], [-6.269, -9.5, 20.253]]}}], "notes_on_the_results": {"notes": ["in cell 1 the two interfaces together are rich in the semiconductor's anions, as the search could choose among a face's endings and add atoms; a real contact with fewer to draw on could have another barrier", "at electron barriers under 0.18 eV the Fermi level is inside r²SCAN's own conduction band, whose electrons may hold the barrier up", "the search could add or remove atoms at the chemical potentials given, as if from a reservoir, and the interface energy includes what that gained; had the two crystals been their only source, with pure elements left over, the same cells would give 3.12 J/m², or less if those elements reacted in turn", "the calculated gap is 0.2 to 0.4 eV narrower than the measured one"]}, "run_times": ["structure search with the learned potential PET-MAD, 5 runs (146 to 229 atoms): 1,344 to 2,124 s each on 16 vCPUs (AMD EPYC).", "r²SCAN relaxation in our DFT code (220 atoms): 435 s on 16 vCPUs (Intel Xeon).", "r²SCAN single point in our DFT code (220 atoms): 474 s on 60 vCPUs (AMD EPYC)."]}